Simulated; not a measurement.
{"formula": "InSiP3", "space_group": "Pnma", "property": "point defect", "of": {"defect": "N on P's site", "site": ["P", "4c", 0.1296, 0.25, 0.1011]}, "method": {"name": "HSE06 supercell at one k-point, with the atoms held where r²SCAN left them after a search in PBEsol, and corrected for its size", "program": "VASP 6.6.1, with our DFT code for the band gap and the permittivities, and pydefect 0.10.1 for the correction"}, "notes": ["VASP then ran HSE06 on one of the defect's structures and on the perfect cell, with the atoms held. Those are the states that were stable in r²SCAN or might become so, and the hybrid hasn't tested any other charge. The valence-band top is the perfect cell's highest level, moved by r²SCAN's step from its k-point to the true top, and the gap of 0.5 eV is HSE06's by our DFT code.", "An electron that might trap itself beside it wasn't sought. Only the nearest neighbours are listed, so longer bonds may be left out."], "caution": "The crystal's structure or ground state is in some doubt; see the notes after the results.", "values": {"host_band_gap_eV": 0.51, "stable_charges": [0], "transition_levels": []}, "structure": {"cell": {"a": 6.124, "b": 10.182, "c": 6.58}, "sites": [["In", "4a", 0, 0, 0], ["Si", "4c", 0.0005, 0.25, 0.4199], ["P", "4c", 0.1296, 0.25, 0.1011], ["P", "8d", 0.0968, 0.0665, 0.5927]], "relaxed_in": "r²SCAN", "starting_structure": "a calculated one from the Alexandria database"}, "ground_state": {"method": "r²SCAN", "program": "our DFT code", "energy_above_hull_meV_per_atom": 19, "magnetic_order": "none"}, "notes_on_the_results": {"notes": ["Charges from +2 to −2 were calculated, in a supercell of 80 atoms whose images lie 12.2 Å apart. There, at one mean-value k-point, away from Γ, VASP relaxed 18 defect structures with PBEsol, and then, with r²SCAN, the best at each charge that the defect held. A relaxation stops, often at its first step in the second functional, once it is predicted to gain under 4 meV more in the first or 8 meV in the second, and that gain is counted. One that runs out of steps may have up to 50 meV left. The size correction (after Kumagai and Oba) uses a static permittivity of 19 to 27 by axis. Of two sites it is on the one that is lowest at a charge of 0, by 0.32 eV in PBEsol. Its other charges were started only there, and on another site its levels may differ.", "The defect is neutral at every Fermi level, with no level found in the gap. No positive state was found to be stable in the gap. No negative state was found to be stable in the gap.", "Counting from the valence-band top, the study from r²SCAN's energies, in the same gap, has no level in the gap.", "At a charge of 0, it has 2 Si at 1.74 Å, where P had 2 Si at 2.24 to 2.28 Å, and lies 0.5 Å off the site.", "The remaining notes are on the crystal's structure and ground state.", "In r²SCAN, a gap as narrow as this crystal's is often half the real one, or less."], "on_the_method": {"known_error": "This sort of defect wasn't checked systematically, but donors' levels deeper than 0.1 eV were 0.3 eV from measured ones on average, and anion vacancies' 0.5 eV."}}, "run_times": {"this_property": ["Our DFT code, r²SCAN single point (20 atoms, 24 k-points): 14 s on 4 vCPUs (Intel Xeon).", "Our DFT code, HSE06 single point with band energies, 3 runs (20 atoms, 54 k-points): from 1.9 min (bands at 2 k-points) to 6.5 min (bands at 14 k-points) on 32 vCPUs (Intel Xeon), summing to 13 min.", "Our DFT code, r²SCAN single point with band energies (20 atoms, 75 k-points, bands at 4 k-points): 19 s on 4 vCPUs (Intel Xeon).", "Our DFT code, r²SCAN DFPT Γ-point phonons, permittivity and Born charges with their ground state (20 atoms, 90 k-points, 360-point k-mesh for the density and further k-points of its own for the field's response): 3.6 min on 16 vCPUs (Intel Xeon).", "pydefect, finite-size charge corrections, 14 runs: 2 to 3 s each on 4 vCPUs (AMD EPYC), summing to 30 s.", "Its runs, timed or not, include those on the perfect crystal, and the semilocal search for the defect's structures."]}}